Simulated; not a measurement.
{"formula": "Eu(SCN)2", "space_group": "C2/c", "property": "dielectric response", "method": {"name": "r²SCAN finite displacements for the vibrations and the Born charges, by forces and Berry phases, and HSE06 perturbation theory for the electronic permittivity, at 0 K, in its magnetic order", "program": "dft", "known_error": "In our tests of this method on magnetic insulators in which HSE06 gave a value, most of them with a U, the electronic permittivity was typically 5% from the measured one (12 crystals, whose mean errors reached 10%), and the static one typically 7% (15, many measured at room temperature, whose mean errors reached 21%)."}, "notes": ["Perturbation theory here doesn't take r²SCAN with spin, so the electronic permittivity is HSE06's, on the same structure. In our tests HSE06's electronic permittivity was 5% below the measured one in MnO, but 20 and 51% above it in two compounds of Eu.", "The indices and the reflectance, at normal incidence, hold well below the gap and above the vibrations, and the polarisability is by Clausius and Mossotti's relation. A single permittivity is a mean over directions, and the single index and the reflectance follow from the mean electronic permittivity. The principal indices are listed lowest first, and the birefringence is their spread.", "Tensors have x along a and y in the plane of a and b, and a Born tensor is that of the atom at its site's listed position, with a row for each direction of the field.", "The listed frequencies are harmonic, at Γ and transverse, with each degenerate set given once. Stability away from Γ wasn't calculated.", "The remaining notes are on the crystal's structure and ground state.", "r²SCAN can make the volume of a compound of divalent Eu 5% too small.", "r²SCAN puts europium's filled 4f states too high, so the real gap may be much wider than r²SCAN's.", "r²SCAN can choose the wrong magnetic order, or give one to a crystal that really has none."], "caution": "Some of these results are doubtful; see the notes after them.", "values": {"static_permittivity": 6.5, "electronic_permittivity": 3.64, "ionic_permittivity": 2.86, "refractive_index": 1.91, "principal_refractive_indices": [1.704, 1.948, 2.055], "birefringence": 0.351, "reflectance_below_the_gap": 0.098, "electronic_polarisability_Å3_per_formula_unit": 14.4, "static_permittivity_tensor": [[6.87, 0, -0.11], [0, 7.02, 0], [-0.11, 0, 5.63]], "electronic_permittivity_tensor": [[3.55, 0, -0.4], [0, 4.22, 0], [-0.4, 0, 3.15]], "born_charges_e": [{"site": "Eu", "mean": 2.62, "tensor": [[2.55, 0, -0.15], [0, 2.86, 0], [-0.1, 0, 2.44]]}, {"site": "C", "mean": 0.94, "tensor": [[0.68, 1.2, -0.57], [1.27, 1.76, -0.88], [-0.56, -0.87, 0.39]]}, {"site": "N", "mean": -1.39, "tensor": [[-1.05, -0.8, 0.33], [-0.78, -1.95, 0.23], [0.32, 0.44, -1.18]]}, {"site": "S", "mean": -0.86, "tensor": [[-0.9, 0.3, 0.32], [0.37, -1.24, -0.43], [0.29, -0.4, -0.44]]}], "infrared_active_frequencies_cm-1": [55, 88, 114, 132, 143, 145, 193, 200, 204, 242, 478, 486, 486, 490, 805, 807, 2070, 2074], "permittivity_that_each_adds": [0.41, 0.03, 0.98, 0.02, 0.18, 0.76, 0.08, 0.23, 0.0, 0.06, 0.01, 0.0, 0.02, 0.0, 0.0, 0.0, 0.03, 0.05], "other_optical_frequencies_cm-1": [43, 64, 80, 81, 109, 118, 151, 158, 159, 171, 178, 199, 221, 480, 491, 496, 499, 810, 811, 2062, 2067], "highest_polar_longitudinal_frequency_cm-1": 2107}, "structure": {"cell": {"a": 9.819, "b": 6.549, "c": 8.029, "beta": 90.67}, "sites": [["Eu", "4e", 0, 0.0933, 0.25], ["C", "8f", 0.1178, 0.361, 0.8963], ["N", "8f", 0.0579, 0.2183, 0.9477], ["S", "8f", 0.2021, 0.4467, 0.3228]], "relaxed_in": "r²SCAN", "starting_structure": "a measured one from the Crystallography Open Database"}, "ground_state": {"method": "r²SCAN", "program": "dft", "energy_above_hull_meV_per_atom": 199, "magnetic_order": "ferromagnetic"}, "notes_on_the_results": {"notes": ["Of the 2.86 that the ions add to the mean permittivity, 0.98 comes from the vibration at 114 cm⁻¹ (kinetic energy 38% Eu, 26% N, 20% S and 16% C), 0.76 from that at 145 cm⁻¹ (38% Eu, 34% S, 15% N and 13% C) and 0.41 from that at 55 cm⁻¹ (70% S and 25% Eu). The polar vibrations' mean frequency, weighted by what each adds and taken over inverse squares, is 103 cm⁻¹.", "The lowest optical vibration's kinetic energy is 86% Eu and 12% S, and the highest one's 62% C and 38% N.", "Where the gap without exact exchange is narrow or closed, as it is here, HSE06's electronic permittivity can be far off.", "The structure's symmetry forbids piezoelectricity.", "For comparison, the crystal was relaxed again and calculated wholly in PBEsol, with a U of 8.8 eV on Eu. Its volume there is 1.3% smaller. Its gap on the k-mesh is then 3.27 eV. That gives a mean electronic permittivity of 3.94 and a static one of 7.24, with the lowest vibration at 41 cm⁻¹. That relaxation, and any run in PBEsol with phonons or Berry phases, count in this record's times, but not in its values."]}, "run_times": {"this_property": ["r²SCAN finite-difference Γ-point phonons with their ground state (14 atoms, 96 k-points, spin-polarised): 7.1 min on 16 vCPUs (Intel Xeon).", "r²SCAN single point with Berry-phase polarisation, 23 runs (14 atoms, 245 k-points, spin-polarised): 13 s to 1.8 min each on 16 vCPUs (Intel Xeon), summing to 22 min.", "HSE06 single point (14 atoms, 36 k-points, spin-polarised): 36 s on 16 vCPUs (Intel Xeon).", "HSE06 DFPT permittivity and Born charges with their ground state (14 atoms, 36 k-points, further k-points of its own for the field's response, spin-polarised): 8.3 min on 32 vCPUs (Intel Xeon).", "PBEsol+U single point (14 atoms, 45 k-points, spin-polarised): 7 s on 4 vCPUs (AMD EPYC).", "PBEsol+U single point (14 atoms, 144 k-points, spin-polarised): 11 s on 16 vCPUs (Intel Xeon).", "PBEsol+U relaxation (14 atoms, 45 k-points, spin-polarised, 6 steps): 11 s on 16 vCPUs (AMD EPYC).", "PBEsol+U single point with band energies, 3 runs (14 atoms, 144 k-points, spin-polarised): from 11 s (bands at 11 k-points) to 17 s (bands at 106 k-points) on 16 vCPUs (AMD EPYC), summing to 43 s.", "PBEsol+U DFPT Γ-point phonons, permittivity and Born charges with their ground state (14 atoms, 48 k-points, further k-points of its own for the field's response, spin-polarised): 50 s on 16 vCPUs (Intel Xeon).", "Together these used 13 vCPU-hours."]}}